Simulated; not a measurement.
{"formula": "K2LiAsS4", "space_group": "Fddd", "property": "Bader charges", "method": {"name": "r²SCAN+rVV10, with Bader's analysis of the density", "program": "our DFT code", "known_error": "In our tests on over 100 crystals, our DFT code's and VASP's mean charges of an element differed by 0.01 e in the median, and by about 0.3 e at most, in perchlorates, where our DFT code's match a calculation with all the electrons."}, "notes": ["A Bader charge is not an oxidation state: in a salt it's usually smaller, and in an alloy it also counts how the atoms share the space.", "Our own script averages the atoms' charges, and gives any maximum of the density on a bond between two like atoms of a non-metal or metalloid to those atoms.", "The remaining notes are on the crystal's structure and ground state.", "The gap in r²SCAN+rVV10 is typically 20 to 30% too narrow, by our tests."], "values": {"mean_charges_e": {"K": 0.86, "Li": 0.87, "As": 1.18, "S": -0.94}, "mean_basin_volumes_Å3": {"K": 23.4, "Li": 3.3, "As": 14.2, "S": 36.1}}, "structure": {"origin_choice": 2, "cell": {"a": 5.689, "b": 12.777, "c": 23.173}, "sites": [["K", "16g", 0.125, 0.125, 0.3059], ["Li", "8a", 0.125, 0.125, 0.125], ["As", "8b", 0.125, 0.125, 0.625], ["S", "32h", 0.0945, 0.2742, 0.8224]], "relaxed_in": "r²SCAN+rVV10", "starting_structure": "a calculated one from the Alexandria database"}, "ground_state": {"method": "r²SCAN+rVV10", "program": "our DFT code", "energy_above_hull_meV_per_atom": 68, "magnetic_order": "none"}, "run_times": {"this_property": ["Our DFT code, r²SCAN+rVV10 single point with Bader charges (16 atoms, 120 k-points): 20 s on 16 vCPUs (Intel Xeon)."]}}